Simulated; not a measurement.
{"formula": "C12H14N2S6", "space_group": "P-1", "property": "relaxed structure and formation energy", "method": {"name": "r²SCAN+rVV10", "program": "dft", "known_error": "On molecular and organic crystals with hydrogen in our tests, none with a Hubbard U, it put 14 formation energies 0.1 eV per atom below their measured enthalpies, and made volumes 5% too small, on average. Its competing phases and elements may have used any of our builds. Put on one zero, their energies agreed within 0.13 meV per atom in nine of ten, but about one magnetic run in fifty ended in another state."}, "notes": ["The hull is built from a list of measured and predicted phases of these elements, in the same method. Most of those were relaxed by a learned potential and then loosely by DFT, which in a few left the potential's cell as it was.", "The formation energy leaves out zero-point energy, which matters with so much hydrogen.", "The cohesive energy is relative to free atoms, and not to free molecules.", "An organic compound can lie far above the hull and still keep, since its bonds change only over high barriers.", "The groups are judged by their atoms' distances, and leave out bonds to metals.", "A label such as C1 counts that element's sites, in the structure's order.", "The formation energy is relative to graphite, H₂ molecules, N₂ molecules and orthorhombic S₈.", "Our list of phases has no other structure of this formula, so none was compared."], "caution": "Some of these results are doubtful; see the notes after them.", "values": {"formation_energy_eV_per_atom": -0.023, "energy_above_hull_meV_per_atom": 166, "cohesive_energy_eV_per_atom": 4.53, "band_gap_eV": 0.97, "gap_is_direct": false, "least_direct_gap_eV": 1.07, "density_g_per_cm3": 1.67, "volume_Å3_per_atom": 11.07, "magnetic_order": "none", "covalent_groups_of_non_metals_per_formula_unit": {"C12H14N2S6": 1}, "dimensions_of_bonding": 0, "is_polar": false, "nearest_neighbours_Å": {"C–H": 1.09, "C–N": 1.37, "C–C": 1.38, "C–S": 1.64}, "neighbours": {"C1": "2 H at 1.09 Å (110° apart), 1 N at 1.46 Å and 1 C at 1.52 Å (N–C–C 111°)", "C2": "3 H at 1.09 Å and 1 C at 1.52 Å", "C3": "2 H at 1.09 and 1.10 Å (107° apart) and 2 C at 1.52 Å (C–C–C 112°)", "C4": "1 N at 1.38 Å, 1 C at 1.45 Å (N–C–C 111°) and 1 S at 1.65 Å", "C5": "1 N at 1.37 Å and 2 S at 1.64 and 1.76 Å", "C6": "2 C at 1.38 and 1.45 Å (124° apart) and 1 S at 1.74 Å", "H1, H2, H3, H4, H5, H6 and H7": "1 C at 1.09 to 1.10 Å", "N": "3 C (1 at 1.37, 1 at 1.38 and 1 at 1.46 Å)", "S1 and S2": "1 C at 1.64 to 1.65 Å", "S3": "2 C at 1.74 and 1.76 Å (91° apart)"}, "lowest_mixture_of_other_formulas": [{"formula": "(NH4)2S5", "space_group": "P2_1/c", "share_of_atoms": 0.441, "formation_energy_eV_per_atom": -0.3, "structure_is_from": "the Materials Project"}, {"formula": "C", "share_of_atoms": 0.309}, {"formula": "CH4", "space_group": "I-43m", "share_of_atoms": 0.221, "formation_energy_eV_per_atom": -0.258, "structure_is_from": "the Materials Project"}, {"formula": "S", "share_of_atoms": 0.029}], "energy_above_that_mixture_meV_per_atom": 166}, "measured": ["Measured at 150 K: a = 4.385 Å, b = 7.131 Å, c = 12.797 Å, α = 90.25°, β = 97.65° and γ = 98.18° (Iijima et al., Journal of Materials Chemistry C, 2017; COD 7236873). The relaxed volume is 4.1% smaller. In the measured cell, the relaxed fractional coordinates put every atom but H within 0.09 Å of its measured place, and every H within 0.20 Å. A measured place of H is often rough, above all where it was found with X-rays, which hardly see H and put it too near the atom that it is bonded to.", "Measured: volume 11.54 Å³/atom (150 K, diffraction)."], "structure": {"cell": {"a": 4.263, "b": 7.075, "c": 12.701, "alpha": 90.79, "beta": 97.17, "gamma": 97.72}, "sites": [["C", "2i", 0.0272, 0.4453, 0.2827], ["C", "2i", 0.0567, 0.2538, 0.4488], ["C", "2i", 0.2447, 0.3645, 0.37], ["C", "2i", 0.2632, 0.42, 0.1146], ["C", "2i", 0.3528, 0.7134, 0.2067], ["C", "2i", 0.4568, 0.5338, 0.0465], ["H", "2i", 0.0936, 0.6585, 0.514], ["H", "2i", 0.0884, 0.4411, 0.6862], ["H", "2i", 0.0984, 0.8692, 0.5905], ["H", "2i", 0.1518, 0.6676, 0.7559], ["H", "2i", 0.217, 0.201, 0.5122], ["H", "2i", 0.3854, 0.2701, 0.3331], ["H", "2i", 0.4117, 0.4826, 0.4097], ["N", "2i", 0.2085, 0.5282, 0.2001], ["S", "2i", 0.127, 0.1911, 0.0948], ["S", "2i", 0.3399, 0.8726, 0.3005], ["S", "2i", 0.4387, 0.2334, 0.9027]], "relaxed_in": "r²SCAN+rVV10", "before_relaxation": {"source": "a measured one from the Crystallography Open Database", "space_group": "P-1", "cell": {"a": 4.385, "b": 7.131, "c": 12.797, "alpha": 90.25, "beta": 97.65, "gamma": 98.18}, "sites": [["C", "2i", 0.0299, 0.4413, 0.279], ["C", "2i", 0.0538, 0.2498, 0.4447], ["C", "2i", 0.2397, 0.3583, 0.366], ["C", "2i", 0.26, 0.4182, 0.1119], ["C", "2i", 0.3583, 0.7084, 0.2053], ["C", "2i", 0.4574, 0.5327, 0.0457], ["H", "2i", 0.0702, 0.6658, 0.5246], ["H", "2i", 0.0717, 0.46, 0.6904], ["H", "2i", 0.0846, 0.8577, 0.5916], ["H", "2i", 0.1349, 0.6597, 0.7532], ["H", "2i", 0.1967, 0.2031, 0.5008], ["H", "2i", 0.3612, 0.2719, 0.334], ["H", "2i", 0.3881, 0.4621, 0.4037], ["N", "2i", 0.2103, 0.5247, 0.1972], ["S", "2i", 0.1162, 0.1936, 0.09], ["S", "2i", 0.3498, 0.8639, 0.2989], ["S", "2i", 0.4327, 0.2373, 0.9012]]}}, "notes_on_the_results": {"notes": ["DFT reaches this structure both by itself and after a learned potential has taken the relaxation's first steps. No distortion of lower symmetry was looked for, except any that an order of spins or orbitals brings, so the crystal may be unstable against one.", "The strongest bonds, judged by their lengths, form separate C₁₂H₁₄N₂S₆ groups, and the shortest contact between those is H–H at 2.28 Å. Between atoms other than H it is C–C at 3.53 Å.", "The relaxed crystal is itself among the listed phases, and the Materials Project or the COD lists a sample in its space group.", "No moments survive from a start with parallel spins.", "The band gap is indirect, from the zone-boundary point k = (0, 0.5, 0) to the zone-boundary point k = (0.5, 0, −0.5). The least direct gap lies at a point near k = (0.07, 0.29, −0.17). Here k is in the reciprocal axes of the conventional cell.", "In our tests on crystals of molecules, so narrow a gap in r²SCAN+rVV10 was typically 25 to 40% narrower than HSE06's, which may itself be too narrow."]}, "run_times": {"relaxation_and_ground_state": ["The learned potential PET-MAD, first guess at the structure, which DFT may not use (34 atoms): 38 s on 4 vCPUs (AMD EPYC).", "r²SCAN+rVV10 single point, 2 runs (34 atoms, 30 k-points, spin-polarised): 8 to 14 s each on 16 vCPUs (AMD EPYC).", "r²SCAN+rVV10 relaxation, 5 runs (34 atoms): from 7 s (30 k-points, 2 steps) to 20 s (30 k-points, 11 steps) on 16 vCPUs (AMD EPYC), summing to 65 s.", "r²SCAN+rVV10 single point with band energies, 2 runs (34 atoms, 64 k-points): 11 s (bands at 59 k-points) and 14 s (bands at 207 k-points) on 16 vCPUs (AMD EPYC).", "Together these used 32 vCPU-minutes."]}}